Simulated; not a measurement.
{"subject": "Diffusion of Cu in place of Si, with one Si vacancy, along the coincidence interface of tetragonal MoSi2(110) with β-Si3N4(0001)", "series": ["Vacancies, alone or with a guest, diffusing along the coincidence interface of tetragonal MoSi2(110) with β-Si3N4(0001), in which the moving element changes", "Diffusion of Cu in place of Si, with one Si vacancy, along interfaces of MoSi2 (C11b), in which the liner or cap changes"], "method": "Plane-wave PAW r²SCAN, at a cutoff of 510 eV, with no spin–orbit coupling, zero-point energy, tunnelling or entropy. The periodic cell has 110 sites and one defect, 7.8 Å from its images. Its size is fixed, as are the atoms at its second interface, 13.6 Å away through the MoSi2 and 12.1 Å on the other side. The perfect crystal's cell has 81 sites, and meshes that are about as dense. The perfect crystal's lowest form was also relaxed in r²SCAN in a cell of 432 sites. That changes its lowest energy by -0.67 eV in r²SCAN, -0.64 eV in PBEsol and -0.63 eV in RPBE, and the segregation energies count from there. The perfect crystal's barriers are still the smaller cell's. A learned potential proposed the defect's forms and the hops between them, some of several atoms at once, from 4.5 Å into the MoSi2, where heights are negative, to 1.0 Å beyond the interface. Any Si site of the Si3N4 in that zone counted as the wire's do. The guest wasn't tried on the other sites of the Si3N4 or inside that, where it may lie lower. An optimiser of ours then relaxed on r²SCAN's forces the forms that might be lowest, and the forms and saddles of the lowest routes, aiming at 0.03 eV/Å, on 6 k-points and with a Gaussian smearing of 0.25 eV. Those runs had no spin. For some lesser hop it found only a path that stays under the route's top, and no saddle. Hops in which atoms pass from site to site in a ring round the cell, or that take an antisite about half its width from the rest of the defect, were left out. Each relaxed hop was traced from end to end, in steps that move no atom by more than about 1 Å, so a short one may have no points but its ends and its top. No frequencies were calculated. Each energy is a single point on 42 k-points, with a search for lower electronic states, extrapolated from a smearing of 0.15 eV. There the program solves a few k-points and interpolates to the rest, and the search's trials take a coarser mesh. The other methods are such single points on r²SCAN's deciding structures, on 42 k-points, scaled to their own volume of MoSi2: PBEsol (480 eV, lengths × 0.9978) and RPBE (480 eV, lengths × 1.0101). Lengths, charges and moments are r²SCAN's. A route is a chain of hops that carries Cu on without end, at least partly along the named direction, and its migration barrier is its highest point over that defect's lowest form. A guest and its vacancy or extra atom travel together, within about half the cell's width, so routes on which they part are left out. Of the host's atoms only Si was sent from site to site, so forms and routes with antisites weren't sought, though any that turned up count. They could raise or lower the barrier. Each migration barrier counts from the lowest state in its own cell, so where the interface binds the mover it can have a higher one than the crystal and still carry more.", "known_errors": "In random cases without a gap, a second search, twice as hard and on another potential, changed the easiest direction's value by 0.03 eV on average (2% of the mean value), and by over 0.1 eV in 4 of 32, and the other direction's by 0.02 eV on average (1% of the mean value), and by over 0.1 eV in 3 of 32. In tests, mostly of metals' grain boundaries, a new search in a cell of about twice the area changed the easiest direction's value by 0.15 eV on average (8% of the mean value), and by over 0.1 eV in 7 of 12, and the other direction's by 0.13 eV on average (6% of the mean value), and by over 0.1 eV in 3 of 11. One ordered boundary or interface at 0 K isn't a real one, which is more disordered and has many routes. In MoSi2 and WSi2 a defect's energy can converge slowly with the cell's size. So a weak binding's sign may differ at a lower coverage. ", "lab_check": "This sort missed its lab check, of activation energies along wires' interfaces. Differences between liners or caps were off by 0.39 eV, or 128% of their measured size. Real liners and caps are often amorphous, and ours are crystals.", "clean_interface": {"method": "r²SCAN", "surface_cells_of_wire_and_partner": [3, 1], "angle_between_their_shortest_lattice_vectors_deg": 29.9, "wire_strain_percent": 0, "partner_principal_strains_percent": [3.1, 2.8], "wire_thickness_A": 13.6, "partner_thickness_A": 12.1, "wire_atoms_in_a_full_layer": 9, "wire_atoms_added_at_the_interface": 0, "wires_outer_layers": [{"atoms": 9, "spacing_from_the_partners_first_layer_A": 2.05}], "pairs_across_the_interface": {"Mo-N": {"shortest_A": 2.8}, "Mo-Si": {"shortest_A": 2.46, "within_3.18_A": {"pairs_per_nm2": 5.6, "mean_A": 2.51}}, "Si-N": {"shortest_A": 1.77, "within_2.18_A": {"pairs_per_nm2": 7.5, "mean_A": 1.89}}, "Si-Si": {"shortest_A": 2.51, "within_2.66_A": {"pairs_per_nm2": 7.5, "mean_A": 2.57}}}, "work_of_parting_one_layer_within_the_wire_J_m2": 3.57, "found_by": "learned potentials' searches over translations and the number of the wire's formula units, with the lowest forms relaxed in r²SCAN. The orientation and termination were chosen, and the interface was kept sharp."}, "doubts": ["Some of these results are doubtful; see the notes after them."], "in_the_perfect_crystal": [{"defect": "Cu in place of Si, with one Si vacancy", "searched": {"PET-MAD": {"starts": 42, "forms": 12, "paths": 11}, "r²SCAN": {"forms": 7, "paths": 2}}, "forms": [{"form": "A", "Cu": {"neighbours_A": {"Si": [2.45, 2.45, 2.53, 2.58, 3.15, 3.15, 3.18, 3.18], "Mo": [2.65, 2.68, 2.7, 2.7, 2.73]}, "next_atom_beyond_those_A": 4.11, "Voronoi_volume_A3": 14.7, "from_the_nearest_Si_site_A": 0.09, "Bader_charge_e": -0.14}, "emptiest_Si_site_before_it_was_emptied": {"neighbours_A": {"Si": [2.58, 2.63, 2.63, 2.63, 2.63, 3.2, 3.2, 3.2, 3.2], "Mo": [2.6, 2.6, 2.6, 2.6, 2.62]}, "next_atom_beyond_those_A": 4.11, "Voronoi_volume_A3": 13.4}, "nearest_atom_to_that_site_now_A": 2.48, "Cu_to_that_A": 2.56, "over_the_lowest_form_eV": {"r²SCAN": 0.0}}, {"form": "B", "Cu": {"neighbours_A": {"Si": [2.52, 2.52, 2.52, 2.52, 2.54, 3.17, 3.17, 3.18, 3.18], "Mo": [2.65, 2.69, 2.69, 2.69, 2.69]}, "next_atom_beyond_those_A": 4.07, "Voronoi_volume_A3": 13.2, "from_the_nearest_Si_site_A": 0.06, "Bader_charge_e": -0.17}, "emptiest_Si_site_before_it_was_emptied": {"neighbours_A": {"Si": [2.58, 2.63, 2.63, 2.63, 2.63, 3.2, 3.2, 3.2, 3.2], "Mo": [2.6, 2.6, 2.6, 2.6, 2.62]}, "next_atom_beyond_those_A": 4.11, "Voronoi_volume_A3": 13.4}, "nearest_atom_to_that_site_now_A": 2.48, "Cu_to_that_A": 6.36, "over_the_lowest_form_eV": {"r²SCAN": 0.13}}, {"form": "C", "Cu": {"neighbours_A": {"Si": [2.52, 2.52, 2.52, 2.52, 2.53, 3.16, 3.17, 3.17, 3.17], "Mo": [2.65, 2.69, 2.69, 2.69, 2.69]}, "next_atom_beyond_those_A": 4.07, "Voronoi_volume_A3": 13.1, "from_the_nearest_Si_site_A": 0.05, "Bader_charge_e": -0.18}, "emptiest_Si_site_before_it_was_emptied": {"neighbours_A": {"Si": [2.58, 2.63, 2.63, 2.63, 2.63, 3.2, 3.2, 3.2, 3.2], "Mo": [2.6, 2.6, 2.6, 2.6, 2.62]}, "next_atom_beyond_those_A": 4.11, "Voronoi_volume_A3": 13.4}, "nearest_atom_to_that_site_now_A": 2.46, "Cu_to_that_A": 6.1, "over_the_lowest_form_eV": {"r²SCAN": 0.16}}, {"form": "D", "Cu": {"neighbours_A": {"Si": [2.47, 2.47, 2.5, 2.56, 2.56], "Mo": [2.66, 2.66, 2.67, 2.73, 2.73]}, "next_atom_beyond_those_A": 3.17, "Voronoi_volume_A3": 13.3, "from_the_nearest_Si_site_A": 0.09, "Bader_charge_e": -0.21}, "emptiest_Si_site_before_it_was_emptied": {"neighbours_A": {"Si": [2.58, 2.63, 2.63, 2.63, 2.63, 3.2, 3.2, 3.2, 3.2], "Mo": [2.6, 2.6, 2.6, 2.6, 2.62]}, "next_atom_beyond_those_A": 4.11, "Voronoi_volume_A3": 13.4}, "nearest_atom_to_that_site_now_A": 2.47, "Cu_to_that_A": 3.12, "over_the_lowest_form_eV": {"r²SCAN": 0.32}}], "main_hops": [{"hop": 1, "between_forms": ["A", "A"], "atoms_that_move_A": [["Cu", 2.5]], "Cu_at_the_top": {"neighbours_A": {"Mo": [2.46, 2.46], "Si": [2.53, 2.53, 2.53, 2.53]}, "next_atom_beyond_those_A": 3.19, "Voronoi_volume_A3": 16.3, "Bader_charge_e": -0.02}, "top_over_its_two_ends_eV": {"r²SCAN": [0.34, 0.34]}, "top_over_the_lowest_form_eV": {"r²SCAN": 0.34}}, {"hop": 2, "between_forms": ["D", "A"], "atoms_that_move_A": [["Si", 2.52]], "Si_at_the_top": {"neighbours_A": {"Cu": [2.32], "Mo": [2.39, 2.4], "Si": [2.43]}, "next_atom_beyond_those_A": 2.78, "Voronoi_volume_A3": 16.4, "Bader_charge_e": 0.05}, "top_over_its_two_ends_eV": {"r²SCAN": [0.27, 0.59]}, "top_over_the_lowest_form_eV": {"r²SCAN": 0.59}}], "lowest_route_in_any_direction": {"hops_in_a_repeat": 10, "repeat_A": 4.53, "highest_hop": 2}}], "at_the_interface": [{"defect": "Cu in place of Si, with one Si vacancy", "searched": {"PET-MAD": {"starts": 164, "forms": 208, "paths": 1267}, "r²SCAN": {"forms": 75, "paths": 32, "further_tops_looked_at": 106}}, "forms": [{"form": "A", "Cu": {"height_A": -1.23, "neighbours_A": {"Si": [2.41, 2.42, 2.42, 2.5, 2.6], "Mo": [2.68]}, "next_atom_beyond_those_A": 3.03, "Voronoi_volume_A3": 16.2, "from_the_nearest_Si_site_A": 2.25, "Bader_charge_e": -0.34}, "antisites": ["Cu on Mo, 2.6 Å from the empty site", "Mo on Si, 4.5 Å from the empty site"], "atoms_between_sites": ["Si"], "element_of_the_empty_site": "Si", "emptiest_Si_site_before_it_was_emptied": {"height_A": -1.03, "neighbours_A": {"N": [2.1], "Mo": [2.5, 2.61, 2.69, 2.7], "Si": [2.58, 2.61, 2.66, 2.69, 2.75]}, "next_atom_beyond_those_A": 2.96, "Voronoi_volume_A3": 13.2}, "nearest_atom_to_that_site_now_A": 0.29, "Cu_to_that_A": 2.8, "host_atoms_well_off_their_sites": 2, "over_the_lowest_form_eV": {"r²SCAN": 0.0}}, {"form": "B", "Cu": {"height_A": -1.23, "neighbours_A": {"Si": [2.4, 2.46, 2.47, 2.53, 2.57, 2.66], "Mo": [2.85]}, "next_atom_beyond_those_A": 3.05, "Voronoi_volume_A3": 15.6, "from_the_nearest_Si_site_A": 2.37, "Bader_charge_e": -0.29}, "antisites": ["Cu on Mo, 2.8 Å from the empty site"], "atoms_between_sites": ["Mo"], "element_of_the_empty_site": "Si", "emptiest_Si_site_before_it_was_emptied": {"height_A": -1.03, "neighbours_A": {"N": [2.1], "Mo": [2.5, 2.61, 2.69, 2.7], "Si": [2.58, 2.61, 2.66, 2.69, 2.75]}, "next_atom_beyond_those_A": 2.96, "Voronoi_volume_A3": 13.2}, "nearest_atom_to_that_site_now_A": 0.74, "Cu_to_that_A": 2.82, "host_atoms_well_off_their_sites": 1, "over_the_lowest_form_eV": {"r²SCAN": 0.5}}, {"form": "C", "Cu": {"height_A": -1.27, "neighbours_A": {"Si": [2.37, 2.38, 2.53, 2.54, 2.64, 2.68], "Mo": [2.69, 2.94]}, "next_atom_beyond_those_A": 3.27, "Voronoi_volume_A3": 15.6, "from_the_nearest_Si_site_A": 0.6, "Bader_charge_e": -0.12}, "emptiest_Si_site_before_it_was_emptied": {"height_A": -1.03, "neighbours_A": {"N": [2.1], "Mo": [2.5, 2.61, 2.69, 2.7], "Si": [2.58, 2.61, 2.66, 2.69, 2.75]}, "next_atom_beyond_those_A": 2.96, "Voronoi_volume_A3": 13.2}, "nearest_atom_to_that_site_now_A": 0.76, "Cu_to_that_A": 4.28, "host_atoms_well_off_their_sites": 2, "over_the_lowest_form_eV": {"r²SCAN": 0.59}}, {"form": "D", "Cu": {"height_A": -1.23, "neighbours_A": {"Si": [2.42, 2.45, 2.55, 2.55, 2.59], "Mo": [2.63]}, "next_atom_beyond_those_A": 3.05, "Voronoi_volume_A3": 17.1, "from_the_nearest_Si_site_A": 2.2, "Bader_charge_e": -0.22}, "antisites": ["Cu on Mo, 2.5 Å from the empty site", "Mo on Si, 4.3 Å from the empty site"], "element_of_the_empty_site": "Si", "emptiest_Si_site_before_it_was_emptied": {"height_A": -1.03, "neighbours_A": {"N": [2.1], "Mo": [2.5, 2.61, 2.69, 2.7], "Si": [2.58, 2.61, 2.66, 2.69, 2.75]}, "next_atom_beyond_those_A": 2.96, "Voronoi_volume_A3": 13.2}, "nearest_atom_to_that_site_now_A": 0.3, "Cu_to_that_A": 2.84, "host_atoms_well_off_their_sites": 1, "over_the_lowest_form_eV": {"r²SCAN": 0.63}}, {"form": "E", "Cu": {"height_A": -1.17, "neighbours_A": {"Si": [2.34, 2.51, 2.52, 2.7, 2.81], "Mo": [2.63, 2.85, 2.91]}, "next_atom_beyond_those_A": 3.11, "Voronoi_volume_A3": 16.1, "from_the_nearest_Si_site_A": 0.36, "Bader_charge_e": -0.16, "moment_muB": 0.02}, "emptiest_Si_site_before_it_was_emptied": {"height_A": -1.03, "neighbours_A": {"N": [2.1], "Mo": [2.5, 2.61, 2.69, 2.7], "Si": [2.58, 2.61, 2.66, 2.69, 2.75]}, "next_atom_beyond_those_A": 2.96, "Voronoi_volume_A3": 13.2}, "nearest_atom_to_that_site_now_A": 1.68, "Cu_to_that_A": 4.36, "host_atoms_well_off_their_sites": 1, "over_the_lowest_form_eV": {"r²SCAN": 1.33}}, {"form": "F", "Cu": {"height_A": -1.25, "neighbours_A": {"Si": [2.45, 2.46, 2.68, 2.74, 2.82], "Mo": [2.5, 2.6, 2.61, 2.63], "N": [2.58, 2.62]}, "next_atom_beyond_those_A": 3.21, "Voronoi_volume_A3": 13.6, "from_the_nearest_Si_site_A": 0.66, "Bader_charge_e": 0.03, "moment_muB": 0.03}, "emptiest_Si_site_before_it_was_emptied": {"height_A": -1.03, "neighbours_A": {"N": [2.1], "Mo": [2.5, 2.61, 2.69, 2.7], "Si": [2.58, 2.61, 2.66, 2.69, 2.75]}, "next_atom_beyond_those_A": 2.96, "Voronoi_volume_A3": 13.2}, "nearest_atom_to_that_site_now_A": 1.92, "Cu_to_that_A": 2.11, "over_the_lowest_form_eV": {"r²SCAN": 1.54}}, {"form": "G", "Cu": {"height_A": -0.99, "neighbours_A": {"Si": [2.44, 2.54, 2.61, 2.83, 2.98], "Mo": [2.7, 2.75, 2.9, 3.06], "N": [2.98, 3.07]}, "next_atom_beyond_those_A": 3.38, "Voronoi_volume_A3": 16.7, "from_the_nearest_Si_site_A": 0.66, "Bader_charge_e": -0.06}, "emptiest_Si_site_before_it_was_emptied": {"height_A": -1.25, "neighbours_A": {"Si": [2.49, 2.5, 2.58, 2.73], "Mo": [2.53, 2.59, 2.65, 2.65]}, "next_atom_beyond_those_A": 3.05, "Voronoi_volume_A3": 15.3}, "nearest_atom_to_that_site_now_A": 1.62, "Cu_to_that_A": 3.86, "host_atoms_well_off_their_sites": 2, "over_the_lowest_form_eV": {"r²SCAN": 1.85}}, {"form": "H", "Cu": {"height_A": -1.53, "neighbours_A": {"Si": [2.25, 2.26, 2.28, 2.35]}, "next_atom_beyond_those_A": 2.63, "Voronoi_volume_A3": 13.9, "from_the_nearest_Si_site_A": 0.93, "Bader_charge_e": -0.57}, "emptiest_Si_site_before_it_was_emptied": {"height_A": -0.64, "neighbours_A": {"N": [1.77]}, "next_atom_beyond_those_A": 2.42, "Voronoi_volume_A3": 14.0}, "nearest_atom_to_that_site_now_A": 1.33, "Cu_to_that_A": 3.19, "host_atoms_well_off_their_sites": 3, "over_the_lowest_form_eV": {"r²SCAN": 2.2}}, {"form": "I", "Cu": {"height_A": -1.22, "neighbours_A": {"Si": [2.33, 2.38, 2.44, 2.77], "Mo": [2.56, 2.69, 2.73, 2.93], "N": [2.99]}, "next_atom_beyond_those_A": 3.35, "Voronoi_volume_A3": 15.0, "from_the_nearest_Si_site_A": 0.26, "Bader_charge_e": -0.26}, "emptiest_Si_site_before_it_was_emptied": {"height_A": -0.64, "neighbours_A": {"N": [1.77]}, "next_atom_beyond_those_A": 2.42, "Voronoi_volume_A3": 14.0}, "nearest_atom_to_that_site_now_A": 1.72, "Cu_to_that_A": 2.81, "over_the_lowest_form_eV": {"r²SCAN": 2.69}}], "main_hops": [{"hop": 1, "between_forms": ["B", "F"], "atoms_that_move_A": [["Mo", 2.62], ["Cu", 2.42]], "Cu_at_the_top": {"height_A": -0.96, "neighbours_A": {"N": [2.04], "Si": [2.39, 2.47, 2.48], "Mo": [2.53, 2.69, 2.7]}, "next_atom_beyond_those_A": 2.84, "Voronoi_volume_A3": 13.4, "Bader_charge_e": -0.0}, "top_over_its_two_ends_eV": {"r²SCAN": [2.14, 1.1]}, "top_over_the_lowest_form_eV": {"r²SCAN": 2.64}}, {"hop": 2, "between_forms": ["E", "I"], "atoms_that_move_A": [["Si", 3.45]], "Si_at_the_top": {"height_A": -1.59, "neighbours_A": {"Si": [2.26, 2.49, 2.57], "Mo": [2.33, 2.37, 2.48, 2.63], "N": [2.68]}, "next_atom_beyond_those_A": 3.16, "Voronoi_volume_A3": 13.5, "Bader_charge_e": 0.01, "moment_muB": 0.02}, "top_over_its_two_ends_eV": {"r²SCAN": [1.51, 0.15]}, "top_over_the_lowest_form_eV": {"r²SCAN": 2.84}}, {"hop": 3, "between_forms": ["I", "one that isn't listed"], "atoms_that_move_A": [["Mo", 0.49]], "Mo_at_the_top": {"height_A": -1.03, "neighbours_A": {"Si": [2.4, 2.51, 2.53, 2.58, 2.66, 2.84, 2.9], "Cu": [2.6], "N": [2.81, 2.81]}, "next_atom_beyond_those_A": 3.26, "Voronoi_volume_A3": 15.0, "Bader_charge_e": 0.22}, "top_over_the_lowest_form_eV": {"r²SCAN": 2.84}}, {"hop": 4, "between_forms": ["H", "G"], "atoms_that_move_A": [["Si", 2.19], ["Mo", 1.18], ["Si", 0.92], ["Cu", 0.9]], "Cu_at_the_top": {"height_A": -1.56, "neighbours_A": {"Si": [2.23, 2.23, 2.33, 2.38]}, "next_atom_beyond_those_A": 2.82, "Voronoi_volume_A3": 14.5, "Bader_charge_e": -0.36, "moment_muB": 0.01}, "top_over_its_two_ends_eV": {"r²SCAN": [1.01, 1.36]}, "top_over_the_lowest_form_eV": {"r²SCAN": 3.21}}, {"hop": 5, "between_forms": ["D", "C"], "atoms_that_move_A": [["Si", 3.07], ["Cu", 2.16]], "Cu_at_the_top": {"height_A": -1.58, "neighbours_A": {"Si": [2.21, 2.24, 2.31, 2.4], "Mo": [2.55, 2.58, 2.61]}, "next_atom_beyond_those_A": 2.91, "Voronoi_volume_A3": 12.8, "Bader_charge_e": -0.52}, "top_over_its_two_ends_eV": {"r²SCAN": [2.58, 2.63]}, "top_over_the_lowest_form_eV": {"r²SCAN": 3.21}}], "lowest_route_along_[-111]": {"highest_hop": 5, "migration_barrier_eV": {"r²SCAN": 3.21, "PBEsol": 3.18, "RPBE": 3.06}}, "lowest_route_along_the_normal_to_[-111]": {"hops_in_a_repeat": 21, "repeat_A": {"[-111]": 0.02, "the normal to [-111]": 7.84}, "highest_hop": 3, "migration_barrier_eV": {"r²SCAN": 2.84, "PBEsol": 2.67, "RPBE": 2.67}}}], "result": {"along [-111]": {"migration_barrier_eV": {"r²SCAN": 3.21, "PBEsol": 3.18, "RPBE": 3.06}}, "along the normal to [-111]": {"migration_barrier_eV": {"r²SCAN": 2.84, "PBEsol": 2.67, "RPBE": 2.67}}, "segregation_energy_eV_negative_if_bound": {"r²SCAN": -2.2, "PBEsol": -1.95, "RPBE": -1.85}, "easiest_top_over_the_lowest_state_in_the_perfect_crystal_eV": {"r²SCAN": 0.64, "PBEsol": 0.72, "RPBE": 0.82}, "easiest_direction_less_the_perfect_crystal_eV": {"r²SCAN": 2.25, "PBEsol": 2.16, "RPBE": 2.18}, "with_the_segregation_energy_counted": {"about": "That difference plus the segregation energy is the change in the activation energy of the flux that this defect carries, while it's dilute and in equilibrium with the perfect crystal. A strongly bound one soon fills its sites, and then gains less. Another defect may carry more."}, "log10_rates": {"about": "The common logarithm of (kT/h) exp(−E/kT), per second, with that migration barrier as E. The prefactor is assumed, and entropies and correlation are left out, so it may be off by a few powers of ten. It's for a defect that is already there.", "at_100_C": {"easiest direction": {"r²SCAN": -25.5, "PBEsol": -23.2, "RPBE": -23.2, "spread": 2.3}}, "at_400_C": {"easiest direction": {"r²SCAN": -8.1, "PBEsol": -6.8, "RPBE": -6.8, "spread": 1.3}}}}, "structures": {"of": "Cu in place of Si, with one Si vacancy, at the interface, relaxed in r²SCAN", "cell_A": [[6.7653, 3.9183, 0.0], [-6.7868, 3.9183, 0.0], [-1.0811, -1.0037, 25.6823]], "interface_at_z_A": 12.84, "symbols": "Mo Mo Mo N N N N N N N N Si Si Si Si Si Si Si Si Si Si Si Si Mo Mo Mo Mo Mo Mo Mo Mo Mo Mo Mo Mo Mo Mo Mo N N N N N N N N N N N N N N N N N N N N N N N N Si Si Si Si Si Si Si Si Si Si Si Si Si Si Si Si Si Si Si Si Si Si Si Si Si Si Si Si Si Si Si Si Si Si Si Si Si Si Si Si Si Si Si Si Si Si Cu", "lowest_form_A": [[5.3, 3.44, 0.5], [-3.77, 3.5, 0.37], [0.75, 3.45, 0.59], [2.17, 3.88, 22.61], [-4.62, 2.76, 22.4], [-0.24, 2.46, 22.42], [4.63, 2.5, 22.41], [-2.33, 3.89, 23.9], [-2.3, 1.15, 23.78], [0.05, 5.4, 23.95], [2.05, 1.28, 23.81], [0.76, 0.9, 0.51], [-2.58, 1.0, 25.52], [-1.41, 4.76, 0.24], [1.74, 1.27, 25.55], [3.09, 4.74, 0.55], [0.94, 5.97, 0.06], [1.09, 5.27, 22.54], [1.5, 2.25, 22.48], [3.91, 4.12, 22.48], [-1.15, 2.48, 23.9], [-1.73, 5.63, 23.9], [-4.08, 3.58, 23.82], [-0.38, 5.4, 2.73], [-2.63, 1.49, 2.75], [1.89, 1.47, 2.74], [0.75, 3.43, 4.97], [5.28, 3.43, 4.97], [-3.76, 3.43, 4.97], [1.9, 1.47, 7.21], [-0.37, 5.38, 7.23], [-2.62, 1.46, 7.21], [-3.77, 3.39, 9.44], [0.74, 3.44, 9.45], [5.29, 3.44, 9.42], [-4.84, 0.3, 11.64], [1.81, 1.57, 11.5], [-0.3, 5.48, 11.76], [2.27, 3.88, 13.85], [-4.66, 2.78, 13.93], [-0.17, 2.52, 13.96], [4.75, 2.46, 13.7], [-2.33, 3.89, 15.13], [-2.26, 1.01, 15.22], [0.12, 5.29, 15.33], [2.01, 1.38, 15.31], [2.19, 3.89, 16.68], [-4.59, 2.84, 16.71], [-0.3, 2.44, 16.72], [-2.1, 6.37, 16.65], [-2.34, 3.88, 18.11], [-2.32, 1.0, 18.12], [0.14, 5.33, 18.17], [1.95, 1.4, 18.15], [2.17, 3.88, 19.61], [-4.62, 2.84, 19.57], [-0.3, 2.43, 19.58], [4.68, 2.46, 19.55], [-2.35, 3.88, 21.06], [-2.33, 1.01, 21.0], [0.12, 5.32, 21.06], [1.96, 1.39, 21.02], [-4.88, 2.8, 2.66], [-0.38, 0.17, 2.66], [-0.38, 2.78, 2.71], [-2.64, 4.09, 2.58], [4.15, 2.77, 2.66], [1.89, 4.09, 2.71], [3.02, 4.75, 4.93], [0.74, 6.04, 4.95], [0.78, 0.82, 4.92], [-1.5, 2.12, 4.96], [-1.5, 4.74, 4.92], [3.02, 2.12, 4.95], [4.16, 2.77, 7.2], [1.87, 4.07, 7.24], [-4.87, 2.78, 7.24], [-0.37, 0.14, 7.22], [-0.36, 2.77, 7.2], [-2.64, 4.07, 7.25], [3.11, 2.06, 9.48], [3.09, 4.74, 9.42], [0.76, 6.05, 9.54], [0.75, 0.82, 9.39], [-1.5, 2.16, 9.51], [-0.45, 2.83, 12.22], [-1.52, 4.74, 9.61], [4.1, 1.54, 12.25], [-4.83, 3.15, 12.22], [-0.28, 0.24, 11.52], [1.14, 5.25, 13.95], [1.54, 2.21, 13.85], [4.03, 4.15, 13.71], [-1.26, 2.47, 15.25], [-1.61, 5.5, 15.2], [-4.08, 3.7, 15.26], [1.15, 5.31, 16.75], [1.47, 2.26, 16.72], [3.96, 4.07, 16.66], [-1.29, 2.45, 18.14], [-1.62, 5.51, 18.12], [-4.1, 3.7, 18.14], [1.12, 5.31, 19.62], [1.46, 2.26, 19.6], [3.94, 4.07, 19.57], [-1.29, 2.45, 21.02], [-1.64, 5.51, 21.01], [-4.11, 3.68, 21.01], [-2.4, 1.39, 11.62]], "top_of_the_easiest_route_A": [[5.3, 3.44, 0.5], [-3.77, 3.5, 0.37], [0.75, 3.45, 0.59], [2.17, 3.88, 22.61], [-4.62, 2.76, 22.4], [-0.24, 2.46, 22.42], [4.63, 2.5, 22.41], [-2.33, 3.89, 23.9], [-2.3, 1.15, 23.78], [0.05, 5.4, 23.95], [2.05, 1.28, 23.81], [0.76, 0.9, 0.51], [-2.58, 1.0, 25.52], [-1.41, 4.76, 0.24], [1.74, 1.27, 25.55], [3.09, 4.74, 0.55], [0.94, 5.97, 0.06], [1.09, 5.27, 22.54], [1.5, 2.25, 22.48], [3.91, 4.12, 22.48], [-1.15, 2.48, 23.9], [-1.73, 5.63, 23.9], [-4.08, 3.58, 23.82], [-0.41, 5.4, 2.72], [-2.67, 1.49, 2.75], [1.86, 1.47, 2.75], [0.7, 3.43, 4.98], [5.21, 3.44, 4.97], [-3.81, 3.44, 4.96], [1.82, 1.47, 7.2], [-0.46, 5.39, 7.2], [-2.7, 1.46, 7.22], [-3.88, 3.42, 9.39], [0.67, 3.41, 9.42], [5.16, 3.43, 9.49], [-2.9, 1.41, 11.81], [1.8, 1.3, 11.61], [-0.29, 5.5, 11.71], [2.35, 4.03, 13.79], [-4.34, 2.86, 13.74], [-0.09, 2.59, 14.01], [4.79, 2.57, 13.74], [-2.2, 3.96, 15.17], [-2.15, 1.09, 15.36], [0.26, 5.46, 15.23], [2.11, 1.43, 15.31], [2.28, 3.93, 16.66], [-4.49, 2.89, 16.66], [-0.19, 2.5, 16.76], [-2.01, 6.41, 16.65], [-2.27, 3.91, 18.13], [-2.25, 1.03, 18.17], [0.22, 5.37, 18.12], [2.02, 1.42, 18.16], [2.22, 3.9, 19.61], [-4.57, 2.86, 19.55], [-0.26, 2.45, 19.61], [4.73, 2.47, 19.55], [-2.33, 3.89, 21.06], [-2.31, 1.02, 21.02], [0.15, 5.32, 21.04], [1.99, 1.39, 21.03], [-4.92, 2.8, 2.65], [-0.42, 0.17, 2.66], [-0.42, 2.78, 2.7], [-2.67, 4.09, 2.58], [4.12, 2.77, 2.66], [1.86, 4.09, 2.71], [2.96, 4.75, 4.94], [0.68, 6.04, 4.94], [0.72, 0.82, 4.93], [-1.56, 2.13, 4.98], [-1.56, 4.75, 4.91], [2.96, 2.13, 4.96], [4.08, 2.78, 7.22], [1.8, 4.08, 7.25], [-4.96, 2.77, 7.2], [-0.46, 0.15, 7.24], [-0.44, 2.78, 7.23], [-2.71, 4.08, 7.23], [-1.56, 4.73, 9.52], [2.92, 2.09, 9.5], [2.9, 4.74, 9.55], [0.67, 6.04, 9.47], [0.66, 0.8, 9.46], [-1.65, 2.15, 9.58], [-0.5, 2.85, 12.32], [4.12, 2.44, 11.97], [-5.01, -0.06, 11.72], [-0.6, 0.4, 11.65], [1.27, 5.51, 13.77], [1.62, 2.28, 13.88], [4.17, 4.21, 13.91], [-1.17, 2.56, 15.32], [-1.5, 5.57, 15.17], [-3.95, 3.73, 15.17], [1.24, 5.38, 16.68], [1.57, 2.3, 16.73], [4.04, 4.11, 16.73], [-1.22, 2.48, 18.17], [-1.55, 5.53, 18.1], [-4.03, 3.73, 18.12], [1.17, 5.33, 19.6], [1.51, 2.27, 19.6], [3.98, 4.08, 19.59], [-1.27, 2.46, 21.03], [-1.61, 5.52, 21.0], [-4.09, 3.69, 21.0], [-2.52, 3.97, 11.69]]}, "notes_on_the_results": {"doubts": ["For Cu in place of Si, with one Si vacancy, at the interface: its lowest form has an atom on another element's site, and might come apart. Such forms weren't sought systematically, so other cells may have one that was missed. In r²SCAN, at the relaxations' settings, it lies 0.56 eV under the lowest relaxed form with none, from which its barriers would be that much lower.", "For Cu in place of Si, with one Si vacancy, at the interface: its route along [-111] passes a form with an atom on another element's site, and such routes weren't sought systematically.", "For Cu in place of Si, with one Si vacancy, at the interface: its route along the normal to [-111] passes a form with an atom on another element's site, and such routes weren't sought systematically."]}, "run_times": ["search for forms and paths on the learned potential PET-MAD (109 atoms): 5,204 s on 16 vCPUs (AMD EPYC).", "r²SCAN relaxations of forms, paths and saddles in the DFT code, 23 runs (109 atoms): 21 to 311 s each on one H100.", "force constants on the learned potential PET-MAD, from which DFT's optimiser starts, 19 runs (109 atoms): 27 to 336 s each on 8 vCPUs (AMD EPYC, Intel Xeon).", "search for forms and paths on the learned potential PET-MAD, 22 runs (80 to 109 atoms): 2 to 1,891 s each on 8 vCPUs (AMD EPYC, Intel Xeon).", "r²SCAN single point, with a search for lower electronic states, in the DFT code, 22 runs (80 to 110 atoms): 231 to 1,623 s each on 8 vCPUs (AMD EPYC, AMD EPYC 9755).", "r²SCAN single point, with a search for lower electronic states, in the DFT code, in which at least one calculation stopped for want of memory, 2 runs (109 atoms): 914 to 1,452 s each on 8 vCPUs (AMD EPYC 9755).", "r²SCAN single point, with a search for lower electronic states, in the DFT code, 4 runs (109 to 432 atoms): 44 to 106 s each on one H100.", "PBEsol stresses of the perfect crystal, for its lattice, in the DFT code (3 atoms): 20 s on 16 vCPUs (AMD EPYC).", "PBEsol single point, with a search for lower electronic states, in the DFT code, 11 runs (80 to 110 atoms): 141 to 445 s each on 8 vCPUs (AMD EPYC, AMD EPYC 9755).", "RPBE stresses of the perfect crystal, for its lattice, in the DFT code (3 atoms): 19 s on 16 vCPUs (AMD EPYC).", "RPBE single point, with a search for lower electronic states, in the DFT code, 11 runs (80 to 110 atoms): 97 to 544 s each on 8 vCPUs (AMD EPYC, AMD EPYC 9755).", "r²SCAN relaxations of forms, paths and saddles in the DFT code, 7 runs (80 atoms): 114 to 560 s each on 8 vCPUs (AMD EPYC 9755).", "r²SCAN relaxation (80 atoms): 80 s on 8 vCPUs (AMD EPYC 9755).", "rev-vdW-DF2 stresses of the perfect crystal, for its lattice, in the DFT code (3 atoms): 36 s on 16 vCPUs (Intel Xeon).", "rev-vdW-DF2 single point, with a search for lower electronic states, in the DFT code, 2 runs (80 to 81 atoms): 126 to 254 s each on 8 vCPUs (AMD EPYC, AMD EPYC 9755).", "r²SCAN relaxation (431 atoms): 24 s on one H100.", "PBEsol single point, with a search for lower electronic states, in the DFT code, 2 runs (431 to 432 atoms): 25 to 31 s each on one H100.", "RPBE single point, with a search for lower electronic states, in the DFT code, 2 runs (431 to 432 atoms): 33 to 39 s each on one H100.", "rev-vdW-DF2 single point, with a search for lower electronic states, in the DFT code, 2 runs (431 to 432 atoms): 31 to 35 s each on one H100."]}